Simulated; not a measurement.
{"formula": "BiSbAs", "space_group": "Cm", "property": "optical response and colour of a metal", "method": {"name": "r²SCAN+rVV10", "program": "dft", "known_error": "In our tests on 21 metals, its reflectance near 633 nm missed the measured one by 4 percentage points in the median, but by 19 to 28 in copper, TiN and AuAl₂, and in an earlier test by 38 in VN."}, "notes": ["The spectrum is that of independent particles, without local fields or spin–orbit coupling. The free electrons' damping isn't calculated, but taken as 0.1 eV. The transitions between bands are smeared by 0.1 eV, and their lifetimes, which would smooth peaks and dips, are left out.", "A reflectance is a flat surface's at normal incidence, and the colour is that of its mirror reflection in daylight. They and ε are means over polarisations. The film is free-standing and has that mean ε, and the sunlight is AM1.5G. The sphere is far smaller than the wavelength, and a value for a range is a mean over photon energy."], "structure": {"cell": {"a": 18.7, "b": 4.23, "c": 4.466, "beta": 99.22}, "sites": [["Bi", "2a", 0, 0, 0], ["Bi", "2a", 0.3406, 0, 0.3253], ["Sb", "2a", 0.1611, 0, 0.0759], ["Sb", "2a", 0.6755, 0, 0.6466], ["As", "2a", 0.4931, 0, 0.4132], ["As", "2a", 0.8226, 0, 0.7277]], "relaxed_in": "r²SCAN+rVV10", "starting_structure": "a calculated one from the Alexandria database"}, "values": {"unscreened_plasma_energy_of_free_electrons_eV": null, "polarisation_of_plasmon_and_onset": "none, as they are those of the mean ε", "lowest_plasmon_eV": null, "interband_onset_eV": null, "reflectance_percent": {"450 nm": 74, "550 nm": 68, "633 nm": 65, "650 nm": 65}, "permittivity_at_633_nm": {"ε1": 0.02, "ε2": 41}, "interband_ε2": {"0.5 eV": 70, "0.75 eV": 54, "1 eV": 52, "1.25 eV": 51, "1.5 eV": 49, "2 eV": 40, "3 eV": 17, "5 eV": 4.5}, "colour_CIELAB": {"L*": 86, "a*": -1, "b*": -4, "C*": 5}, "sunlight_absorbed_by_an_opaque_piece_percent": 33, "daylight_through_a_10_nm_film_percent": 9, "width_of_hyperbolic_range_eV": 0.0, "absorption_of_a_small_sphere_in_water_um2_per_um3": {"400 to 700 nm": 7.1, "700 to 1350 nm": 2.4}, "mean_interband_ε2_from_800_to_2500_nm": 53}, "ground_state": {"method": "r²SCAN+rVV10", "program": "dft", "energy_above_hull_meV_per_atom": 15, "magnetic_order": "none"}, "notes_on_the_results": {"notes": ["In this method it is a semimetal, whose few free carriers depend on how the Fermi level is smeared. Their plasma energy comes out about 1.2 eV (1.4 at 29° from c, 1.1 at 19° from a and 1.0 along b), which is too rough to count as a value, and the plasmon gets none either.", "Up to 8 eV, the mean ε₂ of the transitions between bands has local peaks of 74 at 0.4 eV and 6.3 at 5.7 eV. It is already over 1 at 0.3 eV, the lowest energy that is looked at, so no onset is given.", "At 633 nm, by axis, ε is −8.6 + 43i along b, −7.7 + 43i at 34° from a and 16 + 36i at 43° from c. Depending on the polarisation, the reflectance runs from 59 to 69%, a contrast of 10 points.", "The absorption of a small sphere of it in water has no strong, clear peak between 0.5 and 5 eV, but rises to 120 μm² per μm³ by 5 eV. The sphere's plasmon needs ε₁ near −3.5 and a small ε₂.", "From 1.53 eV to 2.37 eV, ε₁ is negative for one polarisation and positive for another. But to count as hyperbolic it has to be larger in size than ε₂ in both, and no such range is 0.05 eV wide. Within that stretch it comes nearest at 2.20 eV, where ε is −13 + 39i along b and 14 + 44i at 34° from c."]}, "run_times": {"this_property": ["r²SCAN+rVV10 single point with independent-particle optics (6 atoms, 200 k-points, 94 bands, k·p interpolation between the k-points): 1.8 min on 4 vCPUs (AMD EPYC)."]}}